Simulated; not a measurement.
{"formula": "C16H21AlClN", "space_group": "P-1", "property": "relaxed structure and formation energy", "method": {"name": "r²SCAN+rVV10", "program": "dft", "known_error": "On molecular and organic crystals with hydrogen in our tests, none with a Hubbard U, it put 14 formation energies 0.1 eV per atom below their measured enthalpies, and made volumes 5% too small, on average. Its competing phases and elements may have used any of our builds. Put on one zero, their energies agreed within 0.13 meV per atom in nine of ten, but about one magnetic run in fifty ended in another state."}, "notes": ["The hull is built from a list of measured and predicted phases of these elements, in the same method. Most of those were relaxed by a learned potential and then loosely by DFT, which in a few left the potential's cell as it was.", "The formation energy leaves out zero-point energy, which matters with so much hydrogen, and in our tests those of compounds rich in N–H bonds lay 0.06 to 0.19 eV per atom below their measured enthalpies.", "The cohesive energy is relative to free atoms, and not to free molecules.", "An organic compound can lie far above the hull and still keep, since its bonds change only over high barriers.", "The groups are judged by their atoms' distances, and leave out bonds to metals.", "A label such as H1 counts that element's sites, in the structure's order.", "The formation energy is relative to N₂ molecules, H₂ molecules, fcc Al, graphite and Cl₂ molecules.", "Our list of phases has no other structure of this formula, so none was compared.", "In a crystal of molecules, the gap in r²SCAN+rVV10 was typically 35 to 45% narrower than by G₀W₀ in our tests."], "structure": {"cell": {"a": 9.607, "b": 9.367, "c": 9.821, "alpha": 92.72, "beta": 113.38, "gamma": 108.58}, "sites": [["N", "2i", 0.2238, 0.2819, 0.3772], ["H", "2i", 0.0108, 0.1877, 0.1701], ["H", "2i", 0.051, 0.3839, 0.9447], ["H", "2i", 0.0352, 0.0649, 0.3008], ["H", "2i", 0.093, 0.2826, 0.505], ["H", "2i", 0.1668, 0.5454, 0.2394], ["H", "2i", 0.1217, 0.8653, 0.2514], ["H", "2i", 0.1734, 0.7307, 0.6095], ["H", "2i", 0.17, -0.0399, 0.5182], ["H", "2i", 0.2401, 0.4613, 0.5238], ["H", "2i", 0.2437, 0.2741, 0.0765], ["H", "2i", 0.1855, 0.1046, 0.6514], ["H", "2i", 0.2492, 0.752, 0.1221], ["H", "2i", 0.2865, 0.3606, 0.3327], ["H", "2i", 0.3303, 0.4826, 0.9586], ["H", "2i", 0.333, 0.0193, 0.6996], ["H", "2i", 0.3689, 0.1613, 0.9468], ["H", "2i", 0.371, 0.8987, 0.9695], ["H", "2i", 0.3895, 0.6561, 0.7903], ["H", "2i", 0.3433, 0.8021, 0.4359], ["H", "2i", 0.415, 0.7039, 0.5809], ["H", "2i", 0.4987, 0.9062, 0.6153], ["Al", "2i", 0.3895, 0.2197, 0.5397], ["C", "2i", 0.0115, 0.4026, 0.3279], ["C", "2i", 0.0446, 0.5007, 0.2328], ["C", "2i", 0.0781, 0.4588, 0.8705], ["C", "2i", 0.0996, 0.1481, 0.2515], ["C", "2i", 0.1432, 0.3596, 0.4421], ["C", "2i", 0.1458, 0.6538, 0.6823], ["C", "2i", 0.1758, 0.0777, 0.1741], ["C", "2i", 0.1767, 0.9304, 0.1853], ["C", "2i", 0.2345, 0.5141, 0.8785], ["C", "2i", 0.2454, 0.1598, 0.0874], ["C", "2i", 0.2478, 0.8665, 0.1127], ["C", "2i", 0.268, 0.6121, 0.7844], ["C", "2i", 0.2562, 0.061, 0.6079], ["C", "2i", 0.3163, 0.0966, 0.0147], ["C", "2i", 0.318, 0.9497, 0.0277], ["C", "2i", 0.4531, 0.8023, 0.5307], ["Cl", "2i", 0.4777, 0.5665, 0.2834]], "relaxed_in": "r²SCAN+rVV10", "before_relaxation": {"source": "a measured one from the Crystallography Open Database", "space_group": "P-1", "cell": {"a": 9.72, "b": 9.735, "c": 10.111, "alpha": 93.12, "beta": 112.8, "gamma": 108.05}, "sites": [["N", "2i", 0.2224, 0.2831, 0.3836], ["H", "2i", 0.022, 0.186, 0.195], ["H", "2i", 0.053, 0.398, 0.92], ["H", "2i", 0.054, 0.086, 0.309], ["H", "2i", 0.099, 0.295, 0.498], ["H", "2i", 0.145, 0.532, 0.251], ["H", "2i", 0.148, 0.899, 0.249], ["H", "2i", 0.167, 0.724, 0.628], ["H", "2i", 0.22, 0.011, 0.554], ["H", "2i", 0.223, 0.45, 0.509], ["H", "2i", 0.226, 0.254, 0.088], ["H", "2i", 0.227, 0.112, 0.645], ["H", "2i", 0.255, 0.796, 0.129], ["H", "2i", 0.27, 0.345, 0.347], ["H", "2i", 0.303, 0.503, 0.942], ["H", "2i", 0.327, 0.061, 0.683], ["H", "2i", 0.334, 0.16, 0.953], ["H", "2i", 0.353, 0.932, 0.978], ["H", "2i", 0.368, 0.665, 0.794], ["H", "2i", 0.378, 0.795, 0.457], ["H", "2i", 0.43, 0.716, 0.578], ["H", "2i", 0.499, 0.88, 0.6], ["Al", "2i", 0.3916, 0.2323, 0.5429], ["C", "2i", 0.0111, 0.3991, 0.3304], ["C", "2i", 0.0449, 0.4964, 0.2433], ["C", "2i", 0.0744, 0.4676, 0.8595], ["C", "2i", 0.1023, 0.1523, 0.2644], ["C", "2i", 0.1399, 0.3596, 0.4438], ["C", "2i", 0.1454, 0.6601, 0.6872], ["C", "2i", 0.1753, 0.0873, 0.183], ["C", "2i", 0.1823, 0.9485, 0.1919], ["C", "2i", 0.2293, 0.5262, 0.8746], ["C", "2i", 0.2331, 0.1642, 0.0936], ["C", "2i", 0.2466, 0.8887, 0.1149], ["C", "2i", 0.2643, 0.6226, 0.7888], ["C", "2i", 0.2677, 0.0771, 0.6143], ["C", "2i", 0.2988, 0.1044, 0.017], ["C", "2i", 0.3054, 0.9667, 0.0288], ["C", "2i", 0.4569, 0.7952, 0.5276], ["Cl", "2i", 0.4825, 0.5612, 0.292]]}}, "values": {"formation_energy_eV_per_atom": -0.147, "energy_above_hull_meV_per_atom": 152, "cohesive_energy_eV_per_atom": 4.7, "band_gap_eV": 4.3, "gap_is_direct": false, "least_direct_gap_eV": 4.41, "density_g_per_cm3": 1.28, "volume_Å3_per_atom": 9.42, "magnetic_order": "none", "covalent_groups_of_non_metals_per_formula_unit": {"C14H15N": 1, "CH3": 2}, "dimensions_of_bonding": 0, "is_polar": false, "nearest_neighbours_Å": {"N–H": 1.03, "H–C": 1.08, "C–C": 1.39, "Al–C": 1.95, "Al–Cl": 2.22}, "neighbours": {"N": "1 H at 1.03 Å, 2 C at 1.50 Å (C–N–C 111°) and 1 Al at 2.02 Å", "H1, H2, H3, H4, H5, H6, H7, H8, H9, H10, H11, H12, H14, H15, H16, H17, H18, H19, H20 and H21": "1 C at 1.08 to 1.10 Å", "H13": "1 N at 1.03 Å, facing 1 Cl at 2.42 Å (N–H···Cl 168°)", "Al": "2 C at 1.95 and 1.96 Å, 1 N at 2.02 Å and 1 Cl at 2.22 Å [AlC₂NCl tetrahedron, angles 101 to 126°]", "C1 and C7": "3 C at 1.39 to 1.50 Å", "C2, C3, C6, C8, C9, C10, C11, C12, C14 and C15": "1 H at 1.08 to 1.09 Å and 2 C at 1.39 to 1.40 Å (C–C–C 120 to 121°)", "C4 and C5": "2 H at 1.09 Å (107° apart), 1 N at 1.50 Å and 1 C at 1.50 Å (N–C–C 112 to 115°)", "C13 and C16": "3 H at 1.09 to 1.10 Å and 1 Al at 1.95 to 1.96 Å", "Cl": "1 Al at 2.22 Å"}, "lowest_mixture_of_other_formulas": [{"formula": "CH4", "space_group": "I-43m", "share_of_atoms": 0.625, "formation_energy_eV_per_atom": -0.258, "structure_is_from": "the Materials Project"}, {"formula": "C", "share_of_atoms": 0.275}, {"formula": "Al(NH3)Cl3", "space_group": "Pbca", "share_of_atoms": 0.067, "formation_energy_eV_per_atom": -1.242, "structure_is_from": "the Materials Project"}, {"formula": "AlN", "space_group": "P6_3mc", "share_of_atoms": 0.033, "formation_energy_eV_per_atom": -1.678, "structure_is_from": "the Materials Project"}], "energy_above_that_mixture_meV_per_atom": 152}, "measured": ["The calculation began from the structure of COD 2007111 (Craig et al., Acta Crystallographica C, 1998, doi:10.1107/S010827019701679X)."], "notes_on_the_results": {"notes": ["DFT reaches this structure both by itself and after a learned potential has taken the relaxation's first steps. No distortion of lower symmetry was looked for, except any that an order of spins or orbitals brings, so the crystal may be unstable against one.", "Its volume ends 8% smaller than in the measured structure from which it began. The calculation leaves out thermal and zero-point expansion.", "The strongest bonds, judged by their lengths, form separate AlC₁₆NH₂₁Cl groups, and the shortest contact between those is H–H at 2.21 Å. Between atoms other than H it is N–Cl at 3.43 Å.", "No moments survive from a start with parallel spins.", "The band gap is indirect, from Γ to the zone-boundary point k = (0.5, 0, −0.5). The least direct gap lies at the zone-boundary point k = (0.5, 0, 0). Here k is in the reciprocal axes of the conventional cell."]}, "run_times": {"relaxation_and_ground_state": ["The learned potential PET-MAD, first guess at the structure, which DFT may not use (80 atoms): 38 s on 4 vCPUs (Intel Xeon).", "r²SCAN+rVV10 single point, 2 runs (80 atoms, 18 k-points, spin-polarised): 17 to 26 s each on 16 vCPUs (AMD EPYC).", "r²SCAN+rVV10 relaxation, 3 runs (80 atoms): from 24 s (8 k-points, 12 steps) to 1.8 min (18 k-points, 14 steps) on 16 vCPUs, summing to 2.7 min.", "r²SCAN+rVV10 single point with band energies, 3 runs (80 atoms, 18 k-points): from 20 s (bands at 45 k-points) to 33 s (bands at 59 k-points) on 16 vCPUs (AMD EPYC), summing to 83 s.", "Together these used 79 vCPU-minutes."]}}